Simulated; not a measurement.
{"formula": "CsCrW2O8", "space_group": "P-3m1", "property": "relaxed structure and formation energy", "method": {"name": "r²SCAN+U (U = 1 eV on Cr and 3 eV on W)", "program": "dft", "known_error": "On oxides and halides with a U in our tests, it missed measured formation enthalpies by 0.03 eV per atom and volumes by 1% on average. Its competing phases and elements may have used any of our builds. Put on one zero, their energies agreed within 0.13 meV per atom in nine of ten, but about one magnetic run in fifty ended in another state."}, "notes": ["The values with spin–orbit coupling rest on a further run, with no atom moved and the spins started along c. All the others leave it out.", "The hull is built from a list of measured and predicted phases of these elements, in the same method. Most of those were relaxed by a learned potential and then loosely by DFT, which in a few left the potential's cell as it was.", "The energies of the metals with a U, and of O₂, F₂ and Cl₂, each have a shift that is fitted to measured formation enthalpies.", "A label such as O1 counts that element's sites, in the structure's order.", "The formation energy is relative to bcc Cs, Cr's fitted energy, W's fitted energy and O₂'s fitted energy.", "Our list of phases has no other structure of this formula, so none was compared.", "Its gap is called direct or indirect in the zone of the magnetic cell, which is twice as large as the crystal's primitive cell and folds its bands.", "The formation energy isn't corrected for spin–orbit coupling.", "In our tests on oxides, the gap in r²SCAN with a U missed measured ones by 0.5 eV on average, and was about as often too wide as too narrow.", "r²SCAN+U can choose the wrong magnetic order, or give one to a crystal that really has none."], "structure": {"cell": {"a": 5.703, "c": 8.042}, "sites": [["Cs", "1a", 0, 0, 0], ["Cr", "1b", 0, 0, 0.5], ["W", "2d", "1/3", "2/3", 0.2899], ["O", "2d", "1/3", "2/3", 0.0734], ["O", "6i", 0.161, 0.839, 0.3574]], "relaxed_in": "r²SCAN+U (U = 1 eV on Cr and 3 eV on W)", "before_relaxation": {"source": "a calculated one from the Open Quantum Materials Database", "space_group": "P-3m1", "cell": {"a": 5.706, "c": 7.623}, "sites": [["Cs", "1a", 0, 0, 0], ["Cr", "1b", 0, 0, 0.5], ["W", "2d", "1/3", "2/3", 0.2743], ["O", "2d", "1/3", "2/3", 0.0432], ["O", "6i", 0.1603, 0.8397, 0.347]]}}, "values": {"formation_energy_eV_per_atom": -2.279, "energy_above_hull_meV_per_atom": 46, "band_gap_eV": 3.38, "gap_is_direct": false, "least_direct_gap_eV": 3.49, "density_g_per_cm3": 4.99, "volume_Å3_per_atom": 18.87, "magnetic_order": "antiferromagnetic", "kind_of_order_is_decided_in_this_method": true, "net_moment_μB_per_formula_unit": 0.0, "band_gap_with_spin_orbit_eV": 3.33, "dimensions_of_bonding": 3, "is_polar": false, "nearest_neighbours_Å": {"W–O": 1.74, "Cr–O": 1.96, "Cs–O": 3.28}, "neighbours": {"Cs": "12 O (6 at 3.28 and 6 at 3.34 Å)", "Cr": "6 O at 1.96 Å [CrO₆ octahedron]", "W": "4 O (1 at 1.74 and 3 at 1.79 Å) [WO₄ tetrahedron]", "O1": "1 W at 1.74 Å and 3 Cs at 3.34 Å", "O2": "1 W at 1.79 Å, 1 Cr at 1.96 Å (W–O–Cr 162°) and 1 Cs at 3.28 Å"}, "shortest_distances_of_other_pairs_Å": {"Cr–W": 3.7}, "lowest_mixture_of_other_formulas": [{"formula": "Cs6W11O36", "space_group": "R-3c", "share_of_atoms": 0.736, "formation_energy_eV_per_atom": -2.316}, {"formula": "Cr2O3", "space_group": "R-3c", "share_of_atoms": 0.139, "formation_energy_eV_per_atom": -2.375, "structure_is_from": "the Materials Project"}, {"formula": "Cr2WO6", "space_group": "P4_2/mnm", "share_of_atoms": 0.125, "formation_energy_eV_per_atom": -2.315, "structure_is_from": "the Materials Project"}], "energy_above_that_mixture_meV_per_atom": 46}, "notes_on_the_results": {"notes": ["DFT reaches this structure both by itself and after a learned potential has taken the relaxation's first steps. No distortion of lower symmetry was looked for, except any that an order of spins or orbitals brings, so the crystal may be unstable against one.", "Through its 6 O, Cr shares corners with 6 W. Through its 4 O, W shares corners with 3 Cr. That count leaves out Cs.", "Occupations of the d shells' natural orbitals, out of 1 for each spin, with U = 1 eV on Cr and 3 eV on W: Cr, majority 0.97, 0.96 × 2, 0.28, 0.27 and minority 0.22 × 2, 0.09 × 3; W, 0.39, 0.38 × 2, 0.37, 0.36 in both spins."]}, "run_times": {"relaxation_and_ground_state": ["The learned potential PET-OMat, first guess at the structure, which DFT may not use (12 atoms): 7 s on 4 vCPUs (AMD EPYC).", "r²SCAN+U single point, 7 runs: from 8 s (12 atoms, 48 k-points, light settings) to 34 s (24 atoms, 32 k-points, spin-polarised, light settings) on 4 vCPUs (Intel Xeon), summing to 2.0 min.", "r²SCAN+U single point, 4 runs (spin-polarised): from 10 s (24 atoms, 24 k-points, light settings) to 20 s (24 atoms, 144 k-points) on 16 vCPUs, summing to 68 s.", "r²SCAN+U relaxation (12 atoms, 48 k-points, spin-polarised, 7 steps): 11 s on 16 vCPUs (Intel Xeon).", "r²SCAN+U relaxation (12 atoms, 36 k-points, spin-polarised, 6 steps): 30 s on 4 vCPUs (Intel Xeon).", "r²SCAN+U single point with band energies, 3 runs (24 atoms, spin-polarised): from 12 s (16 k-points, bands at 11 k-points) to 35 s (144 k-points, bands at 75 k-points) on 16 vCPUs, summing to 61 s.", "r²SCAN+U+SOC single point with band energies (24 atoms, 16 k-points, bands at 11 k-points): 25 s on 16 vCPUs (AMD EPYC).", "Together these used 55 vCPU-minutes."]}}